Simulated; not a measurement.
{"formula": "Sr2Cu3AuAl4", "space_group": "P-4m2", "property": "optical response and colour of a metal", "method": {"name": "r²SCAN", "program": "dft", "known_error": "In our tests on 21 metals, its reflectance near 633 nm missed the measured one by 4 percentage points in the median, but by 19 to 28 in copper, TiN and AuAl₂, and in an earlier test by 38 in VN."}, "notes": ["The spectrum is that of independent particles, without local fields or spin–orbit coupling. The free electrons' damping isn't calculated, but taken as 0.1 eV. The transitions between bands are smeared by 0.1 eV, and their lifetimes, which would smooth peaks and dips, are left out.", "A reflectance is a flat surface's at normal incidence, and the colour is that of its mirror reflection in daylight. They and ε are means over polarisations. The film is free-standing and has that mean ε, and the sunlight is AM1.5G. The sphere is far smaller than the wavelength, and a value for a range is a mean over photon energy.", "r²SCAN puts the filled d bands of Cu too high, so any transitions from them begin too low, in a true metal by some tenths of an eV.", "The lowest plasmon is taken as the first energy at which ε₁ rises through zero with an ε₂ under 2, or under 5 if that zero is sharp. The strongest peak of energy loss can lie far higher. Over 8 eV ε₁ often grazes zero, so the plasmon can be many eV wide, and another zero could have counted. Its energy hasn't been tested against measurement."], "structure": {"cell": {"a": 4.339, "c": 10.471}, "sites": [["Sr", "2g", 0, 0.5, 0.2509], ["Cu", "1a", 0, 0, 0], ["Cu", "2g", 0, 0.5, 0.6269], ["Au", "1b", 0.5, 0.5, 0], ["Al", "1c", 0.5, 0.5, 0.5], ["Al", "1d", 0, 0, 0.5], ["Al", "2g", 0, 0.5, 0.8739]], "relaxed_in": "r²SCAN", "starting_structure": "a calculated one from the Alexandria database"}, "values": {"unscreened_plasma_energy_of_free_electrons_eV": 5.25, "least_unscreened_plasma_energy_over_polarisations_eV": 4.04, "polarisation_of_plasmon_and_onset": "across c", "lowest_plasmon_eV": 12.52, "interband_onset_eV": null, "reflectance_percent": {"450 nm": 63, "550 nm": 67, "633 nm": 72, "650 nm": 71}, "permittivity_at_633_nm": {"ε1": -13, "ε2": 13}, "interband_ε2": {"0.5 eV": 90, "0.75 eV": 44, "1 eV": 26, "1.25 eV": 23, "1.5 eV": 18, "2 eV": 12, "3 eV": 4.6, "5 eV": 4.8}, "plasmonic_quality_−ε1/ε2_at_633_nm": 1.0, "colour_CIELAB": {"L*": 86, "a*": 2, "b*": 5, "C*": 5}, "sunlight_absorbed_by_an_opaque_piece_percent": 28, "daylight_through_a_10_nm_film_percent": 35, "width_of_hyperbolic_range_eV": 0.0, "absorption_of_a_small_sphere_in_water_um2_per_um3": {"400 to 700 nm": 30, "700 to 1350 nm": 4.2}, "mean_interband_ε2_from_800_to_2500_nm": 35}, "ground_state": {"method": "r²SCAN", "program": "dft", "energy_above_hull_meV_per_atom": 108, "magnetic_order": "none"}, "notes_on_the_results": {"notes": ["The free electrons' plasma energy is 5.25 eV (5.8 across c and 4.0 along c). The plasmon is given for light polarised across c, where the crystal conducts best. With the transitions between bands, the lowest plasmon lies at 12.52 eV, where that polarisation's ε₁ rises through zero and ε₂, with the free electrons' part, is 0.73. By axis, the lowest plasmons are: none under 8 eV across c and 3.07 eV along c.", "Up to 8 eV, the mean ε₂ of the transitions between bands has a local peak of 7.3 at 3.8 eV. For light polarised across c, the ε₂ of the transitions between bands is already over 1 at 0.3 eV, the lowest energy that is looked at, so no onset is given. A clear window, in which it stays under 1 just above the plasmon, is looked for only where the plasmon lies under 5 eV.", "At 633 nm, depending on the polarisation, it reflects 71% across c and 74% along c, a contrast of 3 points.", "The absorption of a small sphere of it in water has no strong, clear peak between 0.5 and 5 eV, but rises to 99 μm² per μm³ by 5 eV. The sphere's plasmon needs ε₁ near −3.5 and a small ε₂.", "From 3.07 eV to 3.88 eV, ε₁ is negative for one polarisation and positive for another, and that is the widest of several such stretches. But to count as hyperbolic it has to be larger in size than ε₂ in both, and no such range is 0.05 eV wide. Within that stretch it comes nearest at 3.27 eV, where ε is −3.7 + 5.1i across c and 2.6 + 3.7i along c."]}, "run_times": {"this_property": ["r²SCAN single point with independent-particle optics (10 atoms, 294 k-points, 147-point k-mesh for the optics, 125 bands, k·p interpolation between the k-points): 89 s on 4 vCPUs (Intel Xeon)."]}}